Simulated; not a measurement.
{"formula": "LaMgSi2", "space_group": "I4_1/amd", "property": "surface energy and work function", "of": {"face": "(1 1 6)", "termination": "Si, with Si at 0.13 Å and La at 0.48 Å beneath it as cut"}, "method": {"name": "r²SCAN on a slab", "program": "dft", "known_error": "In our r²SCAN tests, work functions were 0.2 eV too low on average and up to 0.7 (37 faces of 16 crystals), and five elements' mean surface energies within 21% of measurement; compounds' are untested."}, "notes": ["The surface stress is rough: in our test on one face of a metal, it went from 0.8 to 1.9 N/m with the mesh and the thickness.", "The slab is bare and stoichiometric. A learned potential (PET-OMat) chose its cut and starting positions, from which r²SCAN relaxed it. A reconstruction may have been missed, and no other thickness was tried."], "values": {"surface_energy_J_per_m2": 0.96, "work_function_eV": 3.74, "tensile_surface_stress_averaged_over_directions_N_per_m": 1.3, "outer_atoms_move_out_from_slab_middle_A": {"Si": 0.11}}, "structure": {"origin_choice": 2, "cell": {"a": 4.331, "c": 36.938}, "sites": [["La", "8e", 0, 0.25, 0.2982], ["Mg", "8e", 0, 0.25, 0.125], ["Si", "8e", 0, 0.25, 0.7641], ["Si", "8e", 0, 0.25, 0.8271]], "relaxed_in": "r²SCAN", "starting_structure": "a calculated one from the Materials Project", "slab": {"atoms": 64, "thickness_A": 11.0, "surface_cell": {"a": 6.13, "b": 20.63, "gamma": 90.0}}}, "ground_state": {"method": "r²SCAN", "program": "dft", "energy_above_hull_meV_per_atom": 0, "magnetic_order": "none"}, "notes_on_the_results": {"notes": ["The cut breaks 15.8 La–Si (3.16 to 3.31 Å), 6.3 La–Mg (3.57 Å), 6.3 Mg–Si (2.80 Å), 3.2 Mg–Mg (3.06 Å) and 1.6 Si–Si (2.40 Å) bonds per nm², for the two new faces together."]}, "run_times": {"this_property": ["The learned potential PET-OMat, first guess at the structure, which DFT may not use (16 atoms): 8 s on 4 vCPUs (AMD EPYC).", "The learned potential PET-OMat, screening and relaxations of candidate slabs, 3 runs (at most 112 atoms): from 51 s (1 face) to 8.0 min (13 faces) on 16 vCPUs (AMD EPYC), summing to 11 min.", "r²SCAN relaxation in a fixed cell, 3 runs (cell with vacuum, 5 steps): from 19 s (16 atoms, 81 k-points) to 2.1 min (64 atoms, 12 k-points) on 16 vCPUs (AMD EPYC), summing to 3.4 min.", "r²SCAN single point, 6 runs: from 18 s (16 atoms, 169 k-points, cell with vacuum) to 69 s (48 atoms, 39 k-points, cell with vacuum) on 16 vCPUs (AMD EPYC), summing to 4.5 min.", "Together these used 5.1 vCPU-hours.", "These runs were for 3 cuts of its faces together."]}}